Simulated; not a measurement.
{"formula": "YIrZn", "space_group": "P-62m", "property": "Bader charges", "method": {"name": "r²SCAN, with Bader's analysis of the density", "program": "our DFT code", "known_error": "In our tests on over 100 crystals, our DFT code's and VASP's mean charges of an element differed by 0.01 e in the median, and by about 0.3 e at most, in perchlorates, where our DFT code's match a calculation with all the electrons."}, "notes": ["Sites are numbered by element in the order of the structure's list, and are given only where an element's atoms differ by 0.05 e or more.", "A Bader charge is not an oxidation state: in a salt it's usually smaller, and in an alloy it also counts how the atoms share the space.", "Our own script averages the atoms' charges, and gives any maximum of the density on a bond between two like atoms of a non-metal or metalloid to those atoms.", "Electrons between the atoms, as in an electride, count as an atom's unless the density has a maximum there.", "The values leave out spin–orbit coupling."], "caution": "The crystal's structure or ground state is in some doubt; see the notes after the results.", "values": {"mean_charges_e": {"Y": 1.71, "Ir": -1.79, "Zn": 0.08}, "charges_of_unlike_sites_e": {"Ir1": -1.59, "Ir2": -1.89}, "mean_basin_volumes_Å3": {"Y": 14.6, "Ir": 26.8, "Zn": 15.2}}, "structure": {"cell": {"a": 7.068, "c": 3.928}, "sites": [["Y", "3f", 0.4074, 0, 0], ["Ir", "1a", 0, 0, 0], ["Ir", "2d", "1/3", "2/3", 0.5], ["Zn", "3g", 0.7555, 0, 0.5]], "relaxed_in": "r²SCAN", "starting_structure": "a calculated one from the Open Quantum Materials Database"}, "ground_state": {"method": "r²SCAN", "program": "our DFT code", "energy_above_hull_meV_per_atom": 20, "magnetic_order": "none"}, "notes_on_the_results": {"notes": ["The remaining notes are on the crystal's structure and ground state.", "The crystal lies 20 meV per atom above another structure of this formula, one built by analogy with a form of YRhZn, in space group Pnma."]}, "run_times": {"this_property": ["Our DFT code, r²SCAN single point with Bader charges (9 atoms, 637 k-points): 47 s on 4 vCPUs (Intel Xeon)."]}}